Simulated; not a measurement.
{"formula": "SiB6", "space_group": "R-3m", "property": "orbital make-up of the electronic states", "method": {"name": "r²SCAN, with Löwdin's projections of the states", "program": "our DFT code", "known_error": "In our tests on 61 crystals, our DFT code and VASP agreed within 0.05 eV on a centre and 1 point on a share nine times in ten, but another choice of orbitals often changes a share by 10 to 60% of itself, and typically moves a centre by 0.1 eV, or by 0.3 for an early metal's d and 0.7 for a metal's p."}, "notes": ["Our DFT code projects the states on free atoms' orbitals, made orthogonal by Löwdin's method, and our own script averages over energy, so counts and shares are approximate.", "A shell's centre is the mean energy of the middle 80% of its filled states, over all its element's atoms, and its marks are the means around their 10% and 90% points. Its count includes its share of the bonds, so a formally empty shell has one too.", "Energies are from the Fermi level, and states are counted down to −17 eV. A shell may have gaps between its marks, so its centre is a mean and needn't be a level. Weight in a distant band can pull a mark far out, and the centre too.", "Densities of states are of both spins, and are converged to about 5%, except beside narrow peaks and in dips. Those at the Fermi level are averaged over about 0.1 eV, so beside a steep edge they take in its tail.", "The rest of the states lies in shells that aren't named, such as most elements' outer s, or in no orbital, as between the atoms.", "The remaining notes are on the crystal's structure and ground state.", "r²SCAN can give a metal moments that are too large, or that the real one lacks, and can choose the wrong order."], "caution": "The crystal's structure or ground state is in some doubt; see the notes after the results.", "values": {"filled_shells": {"Si 3p": {"electrons_per_atom": 2.2, "centre_eV": -2.62, "lower_mark_eV": -8.0, "upper_mark_eV": -0.3}, "B 2p": {"electrons_per_atom": 2.4, "centre_eV": -4.3, "lower_mark_eV": -10.5, "upper_mark_eV": -0.8}}, "states_at_the_fermi_level_per_eV_per_atom": 0.22, "mean_states_per_eV_per_atom_in_ranges_from_the_fermi_level": {"−1.5 to 0 eV": 0.38, "−0.3 to 0 eV": 0.33, "0 to 0.3 eV": 0.17, "0 to 1.5 eV": 0.095}, "shares_at_the_fermi_level_percent": {"B 2p": 62, "Si 3p": 34, "the rest": 4}, "states_at_the_fermi_level_per_eV_per_atom_of_its_element": {"Si 3p": 0.52, "B 2p": 0.16}}, "structure": {"cell": {"a": 6.123, "c": 11.973}, "sites": [["Si", "6c", 0, 0, 0.1048], ["B", "18h", 0.1048, 0.8952, 0.3818], ["B", "18h", 0.1506, 0.8494, 0.5279]], "relaxed_in": "r²SCAN", "starting_structure": "a calculated one from the Open Quantum Materials Database"}, "ground_state": {"method": "r²SCAN", "program": "our DFT code", "energy_above_hull_meV_per_atom": 72, "magnetic_order": "ferromagnetic", "kind_of_order_is_decided_in_this_method": false}, "notes_on_the_results": {"notes": ["Within 1.5 eV of the Fermi level the density of states, per eV and atom and averaged over about 0.1 eV, is highest (0.43) at −1.20 eV. Within 1.5 eV of the Fermi level it is lowest (0.000) at the upper end of that range.", "The remaining notes are on the crystal's structure and ground state.", "The magnetic order is undecided, since no order with opposed spins was tried."]}, "run_times": {"this_property": ["Our DFT code, r²SCAN single point with density of states (14 atoms, 8×8×8 k-mesh, 14×14×14 k-mesh for the density of states, spin-polarised): 28 s on 16 vCPUs (AMD EPYC)."]}}